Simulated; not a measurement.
{"formula": "WS2", "space_group": "P-6m2", "property": "point defect", "of": {"defect": "S vacancy", "site": ["S", "2g", 0, 0, 0.4042]}, "method": {"name": "DD-RSH-CAM supercell at one k-point, with the atoms held where r²SCAN+rVV10 left them after a search in PBEsol, and corrected for its size", "program": "VASP 6.6.1, with our DFT code for the band gap and the permittivities, and pydefect 0.10.1 for the correction", "known_error": "Seven anion vacancies' levels were 0.2 eV from measured ones on average."}, "notes": ["The remaining notes are on the crystal's structure and ground state.", "The gap in r²SCAN+rVV10 is typically 20 to 30% too narrow, by our tests."], "caution": "Some of these results are doubtful; see the notes after them.", "structure": {"cell": {"a": 3.169, "c": 19.319}, "sites": [["W", "1a", 0, 0, 0], ["W", "2h", "1/3", "2/3", 0.3233], ["S", "2g", 0, 0, 0.2424], ["S", "2g", 0, 0, 0.4042], ["S", "2h", "1/3", "2/3", 0.0809]], "relaxed_in": "r²SCAN+rVV10", "starting_structure": "a calculated one from the Alexandria database"}, "values": {"stable_charges": null, "transition_levels": null}, "ground_state": {"method": "r²SCAN+rVV10", "program": "our DFT code", "energy_above_hull_meV_per_atom": 8, "magnetic_order": "none"}, "notes_on_the_results": {"notes": ["Charges from +2 to −2 were calculated, in a supercell of 81 atoms whose images lie 9.5 Å apart. There, at one mean-value k-point, away from Γ, VASP relaxed eleven defect structures with PBEsol, and then, with r²SCAN+rVV10, the best at each charge that the defect held. A relaxation stops, often at its first step in the second functional, once it is predicted to gain under 4 meV more in the first or 8 meV in the second, and that gain is counted. One that runs out of steps may have up to 50 meV left. The size correction (after Kumagai and Oba) uses a static permittivity of 4.8 to 12.9 by axis. Of three sites it is on the one that is lowest at a charge of +2, by 0.08 and 0.20 eV in PBEsol. Its other charges were started only there, and on another site its levels may differ.", "VASP then ran DD-RSH-CAM on three of the defect's structures and on the perfect cell, with the atoms held. Those are the states that were stable in r²SCAN or might become so, and the hybrid hasn't tested any other charge. The valence-band top is the perfect cell's highest level, moved by r²SCAN's step from its k-point to the true top, and the gap of 1.7 eV is DD-RSH-CAM's by our DFT code. These values leave out spin–orbit coupling, which narrows the ground state's gap by 0.07 eV. DD-RSH-CAM's share of exact exchange falls from 100% at short range to 10% at long range, which is the inverse of the crystal's electronic permittivity, and is half way between at 0.4 Å. Where a band edge is made of d levels whose shell isn't full, DD-RSH-CAM's gap can be far too wide: by 1 to 3 eV in the monoxides from MnO to NiO (Liu et al., 2020, J. Phys.: Condens. Matter 32, 015502). In our tests it is 0.7 eV too wide in TiO₂, whose shell is empty, and in LiCoO₂, whose cobalt has no moment, it is 6.5 eV where HSE06 gives 4.2.", "Its levels in DD-RSH-CAM aren't settled, since not every run finished soundly.", "Counting from the valence-band top, the study from r²SCAN+rVV10's energies, in HSE06's gap of 1.7 eV, has (0/−1) at 1.32 eV; (−1/−2) at 1.37 eV. That puts (0/−1) 0.36 eV and (−1/−2) 0.31 eV below HSE06's conduction-band bottom. Not all of that study's levels are settled.", "These further numbers aren't settled. By DD-RSH-CAM's own states, at 0 and −1, (0/−1) lies 0.24 eV below the conduction-band bottom.", "The remaining notes are on the crystal's structure and ground state.", "The crystal lies 8 meV per atom above another structure of this formula, a measured one (COD 9012191) in space group P6_3/mmc."]}, "run_times": {"this_property": ["Our DFT code, r²SCAN DFPT permittivity and Born charges with their ground state (9 atoms, 162 k-points, further k-points of its own for the field's response): 20 s on 16 vCPUs (AMD EPYC).", "Our DFT code, RPA@r²SCAN dielectric matrix at one q-point with its ground state (9 atoms, 9 k-points, 701 empty bands, 150 eV screening cutoff): 27 s on 16 vCPUs (Intel Xeon).", "Our DFT code, DD-RSH-CAM single point (9 atoms, 162 k-points): 58 s on 16 vCPUs (Intel Xeon).", "Our DFT code, DD-RSH-CAM's screened stand-in single point with band energies (9 atoms, 162 k-points, bands at 2 k-points): 74 s on 16 vCPUs (Intel Xeon).", "Our DFT code, r²SCAN single point, 2 runs (9 atoms): 6 s (98 k-points) and 12 s (288 k-points) on 4 vCPUs (AMD EPYC).", "Our DFT code, r²SCAN single point with band energies, 3 runs (9 atoms, 98 k-points): from 6 s (bands at 8 k-points) to 14 s (bands at 67 k-points) on 4 vCPUs (AMD EPYC), summing to 29 s.", "Our DFT code, HSE06 single point with band energies (9 atoms, 162 k-points, bands at 2 k-points): 59 s on 16 vCPUs (Intel Xeon).", "Our DFT code, r²SCAN single point with band energies (9 atoms, 162 k-points, bands at 4 k-points): 9 s on 4 vCPUs (Intel Xeon).", "Our DFT code, r²SCAN DFPT Γ-point phonons, permittivity and Born charges with their ground state (9 atoms, 162 k-points, further k-points of its own for the field's response): 32 s on 16 vCPUs (Intel Xeon).", "pydefect, finite-size charge corrections, 12 runs: 2 s each on 4 vCPUs, summing to 24 s.", "Its runs, timed or not, include those on the perfect crystal, and the semilocal search for the defect's structures."]}}